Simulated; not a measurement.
{"formula": "Sb3O4F", "space_group": "P2_1/c", "property": "point defect", "of": {"defect": "F vacancy"}, "method": {"name": "DD-RSH-CAM supercell at one k-point, with the atoms held where r²SCAN left them after a search in PBEsol, and corrected for its size", "program": "VASP 6.6.1, with our DFT code for the band gap and the permittivities, and pydefect 0.10.1 for the correction", "known_error": "Seven anion vacancies' levels were 0.2 eV from measured ones on average."}, "notes": ["In our tests on nine oxides of Zn, Cd or main-group metals, DD-RSH-CAM's gap was always wider than the measured one, by 0.7 eV on average. So this gap may be too wide, and levels may lie nearer one edge or both than is given.", "The remaining notes are on the crystal's structure and ground state.", "The gap in r²SCAN is typically 20 to 30% too narrow, by our tests."], "caution": "Some of these results are doubtful; see the notes after them.", "values": {"host_band_gap_eV": 4.93, "stable_charges": [1, -1], "further_charges_may_be_stable": true, "transition_levels": [{"charges": "+1/-1", "above_valence_band_eV": 3.47, "below_conduction_band_eV": 1.46}]}, "structure": {"cell": {"a": 5.657, "b": 4.788, "c": 20.553, "beta": 94.27}, "sites": [["Sb", "4e", 0.1825, 0.0715, 0.0811], ["Sb", "4e", 0.2092, 0.0587, 0.7348], ["Sb", "4e", 0.3102, 0.5186, 0.9282], ["O", "4e", 0.1045, 0.1231, 0.6423], ["O", "4e", 0.0937, 0.6689, 0.7301], ["O", "4e", 0.1173, 0.6968, 0.4689], ["O", "4e", 0.3775, 0.1685, 0.5297], ["F", "4e", 0.3972, 0.6819, 0.3613]], "relaxed_in": "r²SCAN", "starting_structure": "a calculated one from the Materials Cloud three-dimensional crystals database, as copied in the data set Massive Atomic Diversity"}, "ground_state": {"method": "r²SCAN", "program": "our DFT code", "energy_above_hull_meV_per_atom": 0, "magnetic_order": "none"}, "notes_on_the_results": {"notes": ["Charges from +1 to −1 were calculated, in a supercell of 128 atoms whose images lie 11.1 Å apart. There, at one mean-value k-point, away from Γ, VASP relaxed five defect structures with PBEsol, and then, with r²SCAN, the best at each charge that the defect held. A relaxation stops, often at its first step in the second functional, once it is predicted to gain under 4 meV more in the first or 8 meV in the second, and that gain is counted. One that runs out of steps may have up to 50 meV left. The size correction (after Kumagai and Oba) uses a static permittivity taken as 9.3 to 13.9 by axis. In our DFT code's perturbation theory with r²SCAN a polar vibration is too near zero in frequency to fix the permittivity, and that vibration is taken as real and very soft.", "VASP then ran DD-RSH-CAM on three of the defect's structures and on the perfect cell, with the atoms held. Those are the states that were stable in r²SCAN or might become so, and the hybrid hasn't tested any other charge. The valence-band top is the perfect cell's highest level, moved by r²SCAN's step from its k-point to the true top, and the gap of 4.9 eV is DD-RSH-CAM's by our DFT code. These values leave out spin–orbit coupling, which narrows the ground state's gap by 0.03 eV. DD-RSH-CAM's share of exact exchange falls from 100% at short range to 24% at long range, which is the inverse of the crystal's electronic permittivity, and is half way between at 0.4 Å.", "As the Fermi level rises through the gap, the defect's charge goes from +1 to −1. (+1/−1) lies 3.47 eV above the valence-band top and 1.46 eV below the conduction-band bottom. It takes more than one electron at once, but there the charge 0 lies 0.07 eV higher, so near that a negative U isn't shown.", "Counting from the valence-band top, the study from r²SCAN's energies, in HSE06's gap of 4.0 eV, has (+1/0) at 2.65 eV; (0/−1) at 2.70 eV. That puts (+1/0) 1.34 eV and (0/−1) 1.29 eV below HSE06's conduction-band bottom.", "At a charge of +1, its nearest Sb (at first 2.07 Å away) moves about 0.3 Å outwards. At a charge of −1, its nearest Sb (at first 2.07 Å away) moves about 0.65 Å inwards.", "At a charge of +1, DD-RSH-CAM leaves a force of 1.1 eV/Å, net of any in the perfect cell, on an atom, so that state might gain up to some tenths of an eV by relaxing."]}, "run_times": {"this_property": ["Our DFT code, r²SCAN DFPT permittivity and Born charges with their ground state (32 atoms, 16 k-points, further k-points of its own for the field's response): 51 s on 16 vCPUs (AMD EPYC).", "Our DFT code, RPA@r²SCAN dielectric matrix at one q-point with its ground state (32 atoms, 4 k-points, 2,316 empty bands, 100 eV screening cutoff): 3.5 min on 16 vCPUs (AMD EPYC).", "Our DFT code, DD-RSH-CAM single point (32 atoms, 12 k-points): 3.1 min on 16 vCPUs (AMD EPYC).", "Our DFT code, DD-RSH-CAM's screened stand-in single point with band energies (32 atoms, 12 k-points, bands at 2 k-points): 3.7 min on 16 vCPUs (AMD EPYC).", "Our DFT code, r²SCAN single point (32 atoms, 16 k-points): 14 s on 4 vCPUs (AMD EPYC).", "Our DFT code, HSE06 single point with band energies (32 atoms, 12 k-points, bands at 2 k-points): 3.1 min on 16 vCPUs (AMD EPYC).", "Our DFT code, r²SCAN single point with band energies (32 atoms, 36 k-points, bands at 4 k-points): 14 s on 16 vCPUs (AMD EPYC).", "Our DFT code, r²SCAN DFPT Γ-point phonons, permittivity and Born charges with their ground state (32 atoms, 16 k-points, further k-points of its own for the field's response): 1.8 min on 16 vCPUs (AMD EPYC).", "pydefect, finite-size charge corrections, 6 runs: 2 to 5 s each on 4 vCPUs, summing to 21 s.", "Its runs, timed or not, include those on the perfect crystal, and the semilocal search for the defect's structures."]}}